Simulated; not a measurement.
{"formula": "Nb4W3Mo", "space_group": "Pmmm", "property": "optical response and colour of a metal", "method": {"name": "r²SCAN", "program": "dft", "known_error": "In our tests on 21 metals, its reflectance near 633 nm missed the measured one by 4 percentage points in the median, but by 19 to 28 in copper, TiN and AuAl₂, and in an earlier test by 38 in VN."}, "notes": ["The spectrum is that of independent particles, without local fields or spin–orbit coupling. The free electrons' damping isn't calculated, but taken as 0.1 eV. The transitions between bands are smeared by 0.1 eV, and their lifetimes, which would smooth peaks and dips, are left out.", "A reflectance is a flat surface's at normal incidence, and the colour is that of its mirror reflection in daylight. They and ε are means over polarisations. The film is free-standing and has that mean ε, and the sunlight is AM1.5G. The sphere is far smaller than the wavelength, and a value for a range is a mean over photon energy.", "The lowest plasmon is taken as the first energy at which ε₁ rises through zero with an ε₂ under 2, or under 5 if that zero is sharp. The strongest peak of energy loss can lie far higher. Over 8 eV ε₁ often grazes zero, so the plasmon can be many eV wide, and another zero could have counted. Its energy hasn't been tested against measurement."], "structure": {"cell": {"a": 3.227, "b": 4.56, "c": 9.117}, "sites": [["Nb", "1a", 0, 0, 0], ["Nb", "1c", 0, 0, 0.5], ["Nb", "2r", 0, 0.5, 0.2511], ["W", "1f", 0.5, 0.5, 0], ["W", "2s", 0.5, 0, 0.2495], ["Mo", "1h", 0.5, 0.5, 0.5]], "relaxed_in": "r²SCAN", "starting_structure": "a calculated one from the Alexandria database"}, "values": {"unscreened_plasma_energy_of_free_electrons_eV": 7.88, "least_unscreened_plasma_energy_over_polarisations_eV": 7.5, "polarisation_of_plasmon_and_onset": "none, as they are those of the mean ε", "lowest_plasmon_eV": 12.28, "interband_onset_eV": null, "reflectance_percent": {"450 nm": 54, "550 nm": 53, "633 nm": 57, "650 nm": 59}, "permittivity_at_633_nm": {"ε1": -4.3, "ε2": 19}, "interband_ε2": {"0.5 eV": 47, "0.75 eV": 29, "1 eV": 25, "1.25 eV": 24, "1.5 eV": 26, "2 eV": 18, "3 eV": 21, "5 eV": 22}, "plasmonic_quality_−ε1/ε2_at_633_nm": 0.23, "colour_CIELAB": {"L*": 78, "a*": 2, "b*": -1, "C*": 2}, "sunlight_absorbed_by_an_opaque_piece_percent": 33, "daylight_through_a_10_nm_film_percent": 22, "width_of_hyperbolic_range_eV": 0.0, "absorption_of_a_small_sphere_in_water_um2_per_um3": {"400 to 700 nm": 12, "700 to 1350 nm": 3.9}, "mean_interband_ε2_from_800_to_2500_nm": 28}, "ground_state": {"method": "r²SCAN", "program": "dft", "energy_above_hull_meV_per_atom": 22, "magnetic_order": "none"}, "notes_on_the_results": {"notes": ["The free electrons' plasma energy is 7.88 eV (8.1 along a, 8.0 along b and 7.5 along c). The mean ε₁ first rises through zero at 2.15 eV, but with an ε₂ of 19 that is too damped to count as a plasmon. The lowest zero that is sharp, or has little loss, is the plasmon at 12.28 eV.", "Up to 8 eV, the mean ε₂ of the transitions between bands has a local peak of 23 at 4.8 eV. It is already over 1 at 0.3 eV, the lowest energy that is looked at, so no onset is given. A clear window, in which it stays under 1 just above the plasmon, is looked for only where the plasmon lies under 5 eV.", "Between 0.5 and 5 eV, a small sphere of it in water absorbs with its most prominent peak at 3.72 eV, where its cross-section for each volume is 25 μm² per μm³ and ε is 0.84 + 15i. The sphere's plasmon needs ε₁ near −3.5 and a small ε₂.", "From 4.68 eV to 4.76 eV, ε₁ is negative for one polarisation and positive for another, and that is the widest of several such stretches. But to count as hyperbolic it has to be larger in size than ε₂ in both, and no such range is 0.05 eV wide. Within that stretch it comes nearest at 4.73 eV, where ε is 1.0 + 23i along a, −0.80 + 23i along b and −1.1 + 23i along c."]}, "run_times": {"this_property": ["r²SCAN single point with independent-particle optics (8 atoms, 420 k-points, 210-point k-mesh for the optics, 137 bands, k·p interpolation between the k-points): 2.1 min on 4 vCPUs (AMD EPYC)."]}}